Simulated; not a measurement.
{"formula": "Sc3P2S", "space_group": "Immm", "property": "electric field gradients and quadrupole couplings", "method": {"name": "r²SCAN", "program": "dft", "known_error": "In our tests on 74 crystals, 83 quadrupole couplings of various elements lay typically 10% from the measured ones, and within 25% four times in five, though small ones can be far off."}, "notes": ["The gradients are for atoms at rest. Vzz is the tensor's principal value of largest size. A coupling is the size of eQVzz/h, for the isotope's tabulated quadrupole moment Q (Stone, IAEA, INDC(NDS)-0833, 2021). A site's number counts its element's sites in the structure's order."], "caution": "Some of these results are doubtful; see the notes after them.", "values": {"sites": {"Sc1": {"Vzz_1e21_V_per_m2": 2.86, "asymmetry": 0.06, "Vzz_axis": "along b (towards a neighbouring S)", "isotope": "45Sc", "quadrupole_coupling_size_MHz": 15.2, "highest_NQR_line_MHz": 3.25}, "Sc2": {"Vzz_1e21_V_per_m2": -1.39, "asymmetry": 0.22, "Vzz_axis": "along b (towards a neighbouring P)", "isotope": "45Sc", "quadrupole_coupling_size_MHz": 7.37, "highest_NQR_line_MHz": 1.57}, "P": {"Vzz_1e21_V_per_m2": 0.28, "asymmetry": 0.49}, "S": {"Vzz_1e21_V_per_m2": -0.53, "asymmetry": 0.82, "isotope": "33S", "quadrupole_coupling_size_MHz": 0.893, "highest_NQR_line_MHz": 0.494}}}, "structure": {"cell": {"a": 3.736, "b": 5.281, "c": 11.208}, "sites": [["Sc", "2a", 0, 0, 0], ["Sc", "4i", 0, 0, 0.3288], ["P", "4j", 0.5, 0, 0.1656], ["S", "2d", 0.5, 0, 0.5]], "relaxed_in": "r²SCAN", "starting_structure": "a calculated one from the Open Quantum Materials Database"}, "ground_state": {"method": "r²SCAN", "program": "dft", "energy_above_hull_meV_per_atom": 0, "magnetic_order": "none"}, "notes_on_the_results": {"notes": ["At P and S, a coarser mesh of k-points may change the gradient by up to a quarter, or by 0.04 × 10²¹ V/m² where it is small.", "Where the asymmetry is near 1, Vzz's sign and axis say little."]}, "run_times": {"this_property": ["r²SCAN single point with electric field gradients (6 atoms, 3,888 k-points): 13 s on 16 vCPUs (AMD EPYC).", "r²SCAN single point with electric field gradients (6 atoms, 1,728 k-points): 22 s on 4 vCPUs (AMD EPYC).", "Together these used 4.9 vCPU-minutes."]}}